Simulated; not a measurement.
{"formula": "Cd4Te3Se", "space_group": "Pmm2", "property": "phonon spectrum", "method": {"name": "harmonic phonons by finite displacements in r²SCAN+rVV10", "program": "The DFT code for the forces and phonopy 4.13 for the dynamical matrices, with our own scripts for the force constants, their interpolation and the sums", "known_error": "In our tests of r²SCAN on insulators without moments, the highest optical frequency at Γ, without any longitudinal shift, was typically 1.3% from the measured one (91 crystals) and the entropy at 298 K 1.2% (62), with nine in ten within about 6 and 4%, but one soft polar mode was 30% too low. Those tests had phonopy's usual interpolation, and not this one, which hasn't been tested against measurement. It's least sure for the softest sound waves, which it can make too stiff or too soft, and so for the displacements, above all in layers, chains or molecules."}, "notes": ["The force constants are from frozen waves at 8 distinct wavevectors, on a superlattice that is at least 9 Å across. One further wave was calculated apart, and the interpolation doesn't use it.", "The LO–TO splitting is from Born charges and ε∞ found by perturbation theory with r²SCAN.", "The optical frequencies at Γ are without the shift of the longitudinal modes.", "On a superlattice under 10 Å across the displacements may be off by 5% or more, since it has few of the long waves on which they rest.", "The sums over the modes are given whether or not the crystal survives to each temperature, and leave out anharmonicity and thermal expansion.", "An instability between the calculated wavevectors could be missed, as could a weak one to a uniform strain.", "The Debye temperature is that of a Debye spectrum with the same mean frequency, and can lie far from the usual one, which rests on the sound waves.", "Wavevectors q are in the reciprocal axes of the conventional cell.", "The values leave out spin–orbit coupling.", "The remaining notes are on the crystal's structure and ground state.", "Without spin–orbit coupling, a narrow gap in r²SCAN+rVV10 of a compound of Sb, Te, Hg or Tl can be too wide as well as too narrow.", "With spin–orbit coupling a gap in r²SCAN+rVV10 is usually too narrow, so it needn't be nearer the real one than the gap without."], "values": {"has_imaginary_modes": false, "highest_frequency_cm-1": 188, "optical_frequencies_at_gamma_cm-1": [31, 32, 34, 36, 48, 51, 96, 97, 130, 136, 142, 143, 143, 144, 146, 148, 153, 155, 167, 170, 178], "highest_longitudinal_frequency_at_gamma_cm-1": 188, "frequencies_at_zone_boundary_cm-1": {"q = (0, 1/2, 0)": [20, 21, 30, 31, 33, 37, 49, 52, 57, 60, 119, 123, 130, 138, 142, 143, 146, 149, 152, 157, 166, 167, 170, 188], "q = (0, 0, 1/2)": [27, 27, 27, 28, 31, 31, 35, 36, 75, 80, 110, 113, 142, 145, 145, 146, 147, 149, 150, 151, 162, 166, 172, 180], "q = (1/2, 0, 1/2)": [27, 27, 28, 28, 44, 44, 51, 52, 108, 111, 121, 122, 130, 132, 146, 146, 147, 149, 151, 153, 155, 171, 173, 175], "q = (0, 1/2, 1/2)": [29, 29, 30, 36, 36, 36, 37, 40, 89, 89, 92, 96, 143, 145, 145, 146, 146, 150, 152, 153, 160, 166, 175, 179], "q = (1/2, 0, 0)": [31, 32, 33, 34, 35, 36, 48, 51, 96, 97, 132, 132, 136, 137, 145, 146, 146, 148, 153, 154, 155, 172, 173, 175], "q = (1/2, 1/2, 1/2)": [35, 35, 37, 38, 48, 48, 48, 50, 104, 104, 108, 114, 138, 143, 144, 147, 148, 148, 152, 153, 155, 171, 173, 178], "q = (1/2, 1/2, 0)": [36, 39, 39, 40, 40, 42, 44, 47, 105, 105, 109, 112, 142, 144, 144, 148, 148, 149, 153, 154, 156, 173, 174, 175]}, "dispersion_cm-1": {"(ζ, 0, 0)": {"ζ = 0": [0, 0, 0, 31, 32, 34, 36, 48, 51, 96, 97, 130, 136, 142, 143, 144, 146, 147, 153, 155, 158, 169, 178, 181], "ζ = 1/8*": [11, 17, 29, 34, 36, 37, 42, 46, 47, 99, 100, 127, 135, 142, 143, 144, 147, 149, 153, 153, 158, 170, 177, 180], "ζ = 1/4*": [21, 31, 35, 36, 40, 41, 42, 51, 58, 109, 110, 120, 136, 143, 144, 144, 149, 150, 152, 153, 158, 171, 174, 178], "ζ = 3/8*": [28, 31, 32, 37, 39, 40, 42, 54, 79, 110, 122, 123, 139, 140, 144, 145, 147, 148, 153, 154, 156, 172, 173, 176], "ζ = 1/2": [31, 32, 33, 34, 35, 36, 48, 51, 96, 97, 132, 132, 136, 137, 145, 146, 146, 148, 153, 154, 155, 172, 173, 175]}, "(0, ζ, 0)": {"ζ = 0": [0, 0, 0, 31, 32, 34, 36, 48, 51, 96, 97, 130, 136, 142, 143, 144, 146, 148, 153, 155, 162, 167, 169, 188], "ζ = 1/8*": [6, 9, 16, 30, 32, 36, 37, 46, 52, 89, 104, 130, 135, 141, 143, 144, 146, 148, 153, 155, 163, 167, 170, 188], "ζ = 1/4*": [11, 17, 27, 31, 33, 37, 39, 43, 53, 80, 111, 128, 133, 140, 143, 143, 146, 148, 153, 156, 164, 167, 170, 188], "ζ = 3/8*": [16, 24, 24, 33, 36, 37, 45, 47, 53, 70, 116, 125, 131, 139, 142, 143, 146, 149, 152, 157, 165, 167, 170, 188], "ζ = 1/2": [20, 21, 30, 31, 33, 37, 49, 52, 57, 60, 119, 123, 130, 138, 142, 143, 146, 149, 152, 157, 166, 167, 170, 188]}, "(0, 0, ζ)": {"ζ = 0": [0, 0, 0, 31, 32, 34, 36, 48, 51, 96, 97, 130, 136, 143, 143, 144, 146, 148, 152, 153, 160, 167, 178, 182], "ζ = 1/8*": [9, 10, 20, 31, 31, 35, 37, 45, 47, 99, 100, 122, 141, 143, 143, 144, 146, 148, 153, 153, 159, 167, 177, 182], "ζ = 1/4*": [18, 19, 30, 30, 36, 37, 37, 40, 41, 103, 106, 110, 143, 144, 145, 145, 146, 148, 152, 154, 159, 166, 175, 181], "ζ = 3/8*": [26, 26, 28, 29, 31, 31, 37, 37, 59, 94, 108, 111, 142, 144, 145, 147, 147, 147, 152, 152, 161, 166, 173, 180], "ζ = 1/2": [27, 27, 27, 28, 31, 31, 35, 36, 75, 80, 110, 113, 142, 145, 145, 146, 147, 149, 150, 151, 162, 166, 172, 180]}}, "density_of_states": {"bin_width_cm-1": 10, "percent_of_modes": [0, 1, 6, 14, 9, 5, 1, 1, 1, 3, 5, 4, 2, 4, 20, 13, 2, 10, 1]}, "mean_frequency_cm-1": 106, "mean_frequency_by_element_cm-1": {"Cd": 96, "Te": 108, "Se": 142}, "debye_temperature_of_the_mean_frequency_K": 204, "widest_gap_cm-1": 0, "zero_point_energy_meV_per_atom": 19.8, "vibrational_free_energy_meV_per_atom": {"50 K": 18, "100 K": 9, "200 K": -22, "298 K": -65, "600 K": -241, "1000 K": -534}, "vibrational_entropy_J_per_K_mol_atoms": {"50 K": 10.3, "100 K": 21.8, "200 K": 37.1, "298 K": 46.7, "600 K": 63.8, "1000 K": 76.5}, "isochoric_heat_capacity_J_per_K_mol_atoms": {"50 K": 12.7, "100 K": 20.0, "200 K": 23.5, "298 K": 24.3, "600 K": 24.8, "1000 K": 24.9}, "isochoric_specific_heat_at_298_K_J_per_g_K": 0.213, "mean_on_site_force_constant_N_per_m": {"Cd": 79, "Te": 108, "Se": 107}, "rms_displacement_along_one_axis_at_298_K_Å": {"Cd": 0.16, "Te": 0.139, "Se": 0.135}, "rms_displacement_along_one_axis_at_0_K_Å": {"Cd": 0.049, "Te": 0.043, "Se": 0.047}, "rms_displacement_by_axis_at_298_K_Å": {"Cd": {"a": 0.158, "b": 0.156, "c": 0.165}, "Te": {"a": 0.139, "b": 0.134, "c": 0.144}, "Se": {"a": 0.129, "b": 0.132, "c": 0.144}}}, "structure": {"cell": {"a": 4.538, "b": 9.084, "c": 6.394}, "sites": [["Cd", "1a", 0, 0, 0], ["Cd", "1b", 0, 0.5, 0.0353], ["Cd", "2h", 0.5, 0.2618, 0.5], ["Te", "1c", 0.5, 0, 0.2603], ["Te", "2g", 0, 0.2581, 0.7595], ["Se", "1d", 0.5, 0.5, 0.2581]], "relaxed_in": "r²SCAN+rVV10", "starting_structure": "a calculated one from the Materials Project"}, "ground_state": {"method": "r²SCAN+rVV10", "program": "dft", "energy_above_hull_meV_per_atom": 8, "magnetic_order": "none"}, "notes_on_the_results": {"notes": ["For the interpolation, each force constant, apart from the dipoles' part, which is summed by Ewald's method, is shared among its pair's periodic images, with weights that fall as the seventh power of their distance, and the shares are then adjusted to meet Born and Huang's conditions of rotational invariance and zero stress. That leaves the modes at the superlattice's own wavevectors as they were calculated.", "Calculated apart, the lowest mode is 15 cm⁻¹ at q = (1/8, 0, 1/8), where the interpolation gives 12.", "The zone's boundary is listed only where a wave doubles the cell. The softest mode there has 51% of its kinetic energy on Te and 49% on Cd, and moves the atoms mostly along a.", "The spectrum has no gap wider than 6 cm⁻¹.", "The dispersion's lines are in the reciprocal axes of the conventional cell, and run from Γ up to the wave that doubles the primitive cell. A point with * is interpolated, which is least sure for the lowest branches, and can make a real mode imaginary, or an imaginary one real. At ζ = 0 the longitudinal modes have their shift for that direction. On a superlattice under 10 Å across, a low mode with * can be off by half or more, as one was in our test of HfVGe."]}, "run_times": {"this_property": ["r²SCAN+rVV10 single point (8 atoms, 256 k-points): 29 s on 4 vCPUs (AMD EPYC).", "r²SCAN+rVV10 single point, 81 runs: from 14 s (8 atoms, 256 k-points) to 5.6 min (64 atoms, 24 k-points) on 16 vCPUs (AMD EPYC), summing to 1.8 h.", "r²SCAN DFPT permittivity and Born charges with their ground state (8 atoms, 96 k-points, 576-point k-mesh for the density and further k-points of its own for the field's response): 66 s on 16 vCPUs (AMD EPYC).", "phonopy, phonon spectrum and thermal properties from given force constants (8 atoms): 2 s on 4 vCPUs (Intel Xeon).", "phonopy, phonon spectrum and thermal properties from given force constants (8 atoms): 6 s on 1 vCPU (Intel Xeon).", "phonopy, phonon density of states from given force constants (8 atoms): 1 s on 1 vCPU (Intel Xeon).", "phonopy, phonon dispersion from given force constants (8 atoms): 1 s on 1 vCPU (Intel Xeon).", "Together these used 29 vCPU-hours."]}}